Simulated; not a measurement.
{"formula": "Rb2Sc2NpSe6", "space_group": "C2/m", "property": "refractive index and optical absorption", "method": {"name": "r²SCAN+rVV10 by independent particles, moved to HSE06's gap, without excitons, local fields, phonons or spin–orbit coupling", "program": "dft", "known_error": "We have no test on magnets, and in our tests on 54 other crystals with direct gaps over 1.2 eV, it missed the refractive index measured below the gap by 3% on average."}, "notes": ["In a magnet one shift for all transitions is crude, and those within an ion's own shell, which colour many such crystals, are missing. With Np, spin–orbit coupling could lower the edge by anything from almost nothing to about 1.2 eV, and no value from this spectrum is corrected for that. If p, d or f levels of Np form a band edge, spin–orbit coupling mixes them, which can brighten a weak or forbidden transition, though not one that parity forbids, and can shrink the spread between polarisations. r²SCAN+rVV10 misplaces the f levels of Np, so the transitions from or to them are unreliable.", "Spin–orbit coupling, which is left out, splits a partly filled f shell, and may change the gap and this spectrum markedly.", "The onsets share the error of HSE06's gap. We have no test on such magnets, and in our tests on four magnetic dioxides of actinides HSE06 missed the measured gap by 0.3 eV on average.", "The remaining notes are on the crystal's structure and ground state.", "A partly filled 5f shell has several states in r²SCAN, and a calculation can end in one that is up to 0.1 eV per atom above the lowest, with another gap and another ranking of the magnetic orders.", "The ground state's moments on neptunium are the spins alone, without the orbital moments that spin–orbit coupling brings. The real moments on neptunium, and their order, may be quite different, or they may vanish.", "r²SCAN puts the filled 5f levels of neptunium too high and the empty ones too low, so the real gap may be much wider than r²SCAN's.", "With spin–orbit coupling a gap in r²SCAN+rVV10 is usually too narrow, so it needn't be nearer the real one than the gap without.", "r²SCAN+rVV10 can choose the wrong magnetic order, or give one to a crystal that really has none."], "caution": "The crystal's structure or ground state is in some doubt; see the notes after the results.", "values": {"refractive_index_at_long_wavelengths": 2.34, "electronic_permittivity": 5.46, "refractive_index_at_589_nm": 2.53, "refractive_index_at_589_nm_by_polarisation": {"perpendicular to the ab plane": 2.29, "at 3° from b": 2.64, "at 3° from a": 2.65}, "birefringence_at_long_wavelengths": 0.233, "birefringence_at_589_nm": 0.357, "abbe_number": null, "onset_of_direct_absorption_at_1_per_μm_eV": 2.59, "onset_above_band_gap_eV": 0.3, "onset_of_direct_absorption_at_10_per_μm_eV": 3.09, "direct_absorption_at_589_nm_per_μm": 0, "efficiency_of_an_ideal_solar_cell_0.5_μm_thick_by_direct_absorption_percent": 10.4}, "structure": {"cell": {"a": 6.9, "b": 12.013, "c": 8.367, "beta": 105.84}, "sites": [["Rb", "4g", 0, 0.1651, 0], ["Sc", "4h", 0, 0.333, 0.5], ["Np", "2c", 0, 0, 0.5], ["Se", "4i", 0.2822, 0, 0.3112], ["Se", "8j", 0.2339, 0.1709, 0.6883]], "relaxed_in": "r²SCAN+rVV10", "starting_structure": "a calculated one from the Alexandria database"}, "ground_state": {"method": "r²SCAN+rVV10", "program": "dft", "energy_above_hull_meV_per_atom": 0, "magnetic_order": "antiferromagnetic"}, "notes_on_the_results": {"notes": ["Every transition is moved up by 0.97 eV, which makes the least direct gap 2.41 eV, as in HSE06. The band gap in HSE06 is 2.29 eV, and without phonons nothing is absorbed between the two.", "The transition across r²SCAN+rVV10's least direct gap is forbidden or nearly so: its Kane energy 2|p|²/m is under 0.01 eV. The first transition at that point whose mean Kane energy is 1 eV or more lies 1.68 eV higher.", "Some polarisation reaches 1 per μm at 2.44 eV, and at 2.89 eV all of them do, a spread of 0.45 eV. The first polarisation lies at 28° from a and the last perpendicular to the ab plane, 89° apart. In between, the strongest absorption falls back to 1.9 per μm, at 2.74 eV.", "Up to 9 eV, the mean ε₂, smoothed by 0.1 eV, has peaks of 3.7 at 3.3 eV, 7.9 at 4.1 eV and 6.5 at 5.6 eV.", "The mean index rises by 0.2280 from 656 to 486 nm, for an Abbe number of 6.7, which doesn't count, since the crystal absorbs at or near those wavelengths.", "Sunlight (AM1.5G) offers 9.1 mA/cm² above the band gap of 2.29 eV, of which a film 500 nm thick on a mirror, with no reflection at its front, absorbs 5.7 by direct transitions. With only the radiative loss of a perfect absorber with that gap, a film's efficiency would be 10.4%.", "The remaining notes are on the crystal's structure and ground state.", "The ground state's band edges weren't searched for again with spin–orbit coupling, so its gap with that may be too wide."]}, "run_times": {"this_property": ["HSE06 single point with band energies, 2 runs (22 atoms, 12 k-points, bands at 7 k-points, spin-polarised): 14 to 17 min each on 32 vCPUs (Intel Xeon).", "PBEsol+U single point, 2 runs (22 atoms, 6 k-points, spin-polarised): 29 s to 3.1 min each on 4 vCPUs (Intel Xeon).", "PBEsol+U search for the lowest filling of the orbitals (22 atoms, 6 k-points, spin-polarised, light settings): 2.6 min on 4 vCPUs (Intel Xeon).", "r²SCAN+rVV10 single point with independent-particle optics, 2 runs (22 atoms, 72 k-points, spin-polarised): 3.8 min (1 k-point for the optics, 79 empty bands) and 69 min (161 empty bands, k·p interpolation between the k-points) on 16 vCPUs.", "Together these used 36 vCPU-hours."]}}